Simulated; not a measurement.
{"formula": "Cs5AgSb2", "space_group": "R-3m", "property": "electric field gradients and quadrupole couplings", "method": {"name": "r²SCAN+rVV10", "program": "dft", "known_error": "In our tests on 74 crystals, 83 quadrupole couplings of various elements lay typically 10% from the measured ones, and within 25% four times in five, though small ones can be far off."}, "notes": ["The gradients are for atoms at rest. Vzz is the tensor's principal value of largest size. A coupling is the size of eQVzz/h, for the isotope's tabulated quadrupole moment Q (Stone, IAEA, INDC(NDS)-0833, 2021). A site's number counts its element's sites in the structure's order.", "Spin–orbit coupling is left out, which can move the gradients at and beside Sb. In our tests it moved some heavy elements' by next to nothing, and Bi's in Bi₂Se₃ by over half.", "The remaining notes are on the crystal's structure and ground state.", "The gap in r²SCAN+rVV10 is typically 20 to 30% too narrow, by our tests."], "values": {"sites": {"Cs1": {"Vzz_1e21_V_per_m2": 1.0, "asymmetry": 0.0, "isotope": "133Cs", "quadrupole_coupling_size_MHz": 0.083, "highest_NQR_line_MHz": 0.018}, "Cs2": {"Vzz_1e21_V_per_m2": 7.87, "asymmetry": 0.0, "isotope": "133Cs", "quadrupole_coupling_size_MHz": 0.653, "highest_NQR_line_MHz": 0.14}, "Cs3": {"Vzz_1e21_V_per_m2": 4.37, "asymmetry": 0.0, "isotope": "133Cs", "quadrupole_coupling_size_MHz": 0.362, "highest_NQR_line_MHz": 0.078}, "Ag": {"Vzz_1e21_V_per_m2": -20.6, "asymmetry": 0.0}, "Sb": {"Vzz_1e21_V_per_m2": 7.95, "asymmetry": 0.0, "Vzz_axis": "along c (towards a neighbouring Ag)", "isotope": "121Sb", "quadrupole_coupling_size_MHz": 104, "highest_NQR_line_MHz": 31.3}}}, "structure": {"cell": {"a": 6.421, "c": 30.052}, "sites": [["Cs", "3a", 0, 0, 0], ["Cs", "6c", 0, 0, 0.1379], ["Cs", "6c", 0, 0, 0.2836], ["Ag", "3b", 0, 0, 0.5], ["Sb", "6c", 0, 0, 0.4113]], "relaxed_in": "r²SCAN+rVV10", "starting_structure": "a calculated one from the Alexandria database"}, "ground_state": {"method": "r²SCAN+rVV10", "program": "dft", "energy_above_hull_meV_per_atom": 0, "magnetic_order": "none"}, "notes_on_the_results": {"notes": ["By Löwdin's projections, Sb's p orbital along the axis of Vzz holds 1.27 electrons, and the two across it 1.35 each on average. These counts move charge from anions to cations, so they compare only between sites with like neighbours, and to about 0.03 electron. In our tests an imbalance of under 0.2 electron followed the gradient poorly."]}, "run_times": {"this_property": ["r²SCAN+rVV10 single point with electric field gradients (8 atoms, 108 k-points): 28 s on 4 vCPUs (Intel Xeon).", "r²SCAN+rVV10 single point (8 atoms, 108 k-points): 39 s on 4 vCPUs (Intel Xeon).", "Together these used 4.5 vCPU-minutes."]}}